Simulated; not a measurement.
{"formula": "V2O3", "space_group": "P-1", "property": "effective masses", "method": {"name": "r²SCAN+U without spin–orbit coupling or phonons, as the bare bands' conductivity masses, averaged over each edge's carriers at 300 K", "program": "The DFT code and BoltzTraP2 26.3.1"}, "notes": ["A carrier's mass is the harmonic mean over directions.", "The distance to the next band is the least at one k-point, among the states within 0.1 eV of the edge.", "The moments are held in their order, which a real crystal may have lost at 300 K. Another order, even of nearly the same energy, can halve or double a heavy mass.", "Values are capped at 50 mₑ. A heavier mass is only rough, and the interpolation's noise can make it far too light.", "These masses can depend strongly on the U, and with the same U two codes differed by a quarter in one of our tests. Real carriers in such a crystal may hop as small polarons, which are left out.", "The remaining notes are on the crystal's structure and ground state.", "In our tests on oxides, the gap in r²SCAN with a U missed measured ones by 0.5 eV on average, and was about as often too wide as too narrow.", "r²SCAN+U can choose the wrong magnetic order, or give one to a crystal that really has none.", "With a U, an order of the d orbitals can distort a crystal far more than it really does."], "caution": "Some of these results are doubtful; see the notes after them.", "structure": {"cell": {"a": 3.026, "b": 7.525, "c": 13.039, "alpha": 98.7, "beta": 90.99, "gamma": 90.95}, "sites": [["V", "2i", 0.2341, 0.3205, 0.2797], ["V", "2i", 0.2435, 0.9545, 0.8855], ["V", "2i", 0.2436, 0.672, 0.2168], ["V", "2i", 0.2484, 0.3115, 0.9843], ["V", "2i", 0.2497, 0.3709, 0.5694], ["V", "2i", 0.2582, 0.0046, 0.601], ["O", "2i", 0.2342, 0.1864, 0.8269], ["O", "2i", 0.2365, 0.1318, 0.4739], ["O", "2i", 0.2404, 0.4537, 0.4248], ["O", "2i", 0.2524, 0.8538, 0.7112], ["O", "2i", 0.2525, 0.8817, 0.027], ["O", "2i", 0.2569, 0.5521, 0.0749], ["O", "2i", 0.2614, 0.7972, 0.3623], ["O", "2i", 0.2642, 0.2247, 0.1321], ["O", "2i", 0.2754, 0.4861, 0.7304]], "relaxed_in": "r²SCAN+U (U = 1 eV on V)", "starting_structure": "a calculated one from the Materials Project"}, "values": {"electron_mass_mₑ": "over 50", "electron_masses_by_direction_mₑ": {"at 6° from b": 36, "at 6° from the normal to the ab plane": "over 50", "at 8° from a": "over 50"}, "electron_density_of_states_mass_mₑ": 17, "effective_density_of_conduction_states_at_300_K_per_cm3": 1.8e+21, "distance_to_the_next_conduction_band_of_its_spin_eV": 0.03, "hole_mass_mₑ": 26, "hole_masses_by_direction_mₑ": {"at 8° from b": 12, "at 25° from the normal to the bc plane": "over 50", "at 14° from [10−1]": "over 50"}, "hole_density_of_states_mass_mₑ": 10, "effective_density_of_valence_states_at_300_K_per_cm3": 8.1e+20, "distance_to_the_next_valence_band_of_its_spin_eV": 0.07}, "ground_state": {"method": "r²SCAN+U", "program": "dft", "energy_above_hull_meV_per_atom": 33, "magnetic_order": "antiferromagnetic"}, "notes_on_the_results": {"notes": ["Electrons: 36.0 mₑ at 6° from b, 83 at 6° from the normal to the ab plane and 150 at 8° from a, with a harmonic mean of 64. Their density-of-states mass, with all bands and valleys, is 17.3 mₑ. At the edge's own wavevector, the next band of its spin lies 0.09 eV higher. Among the states within 0.1 eV of the edge, that vertical distance falls to about 0.03 eV.", "Holes: 12.5 mₑ at 8° from b, 56 at 25° from the normal to the bc plane and 61 at 14° from [10−1], with a harmonic mean of 26.3. Their density-of-states mass, with all bands and valleys, is 10.2 mₑ. At the edge's own wavevector, the next band of its spin lies 0.20 eV lower. Among the states within 0.1 eV of the edge, that vertical distance falls to about 0.07 eV.", "The gap of these bands, 1.17 eV, is well under HSE06's, 2.53, but HSE06 can overstate the gaps of such compounds, so either may be the nearer.", "The magnetic cell is twice as large as the crystal's primitive cell. That folds the bands, so the next band can be the same one, brought from another wavevector.", "The remaining notes are on the crystal's structure and ground state.", "The crystal's relaxation began in space group P2_1/m with 30 atoms in the primitive cell, and didn't keep that symmetry.", "The crystal lies 33 meV per atom above another structure of this formula, a measured one (COD 1532125) in space group C2/c."], "on_the_method": {"known_error": "We have no test on magnets or on bands as narrow as its electrons' and holes', whose masses depend strongly on the functional and the U, and whose real carriers often hop as small polarons."}}, "run_times": {"this_property": ["r²SCAN+U single point with band energies, 7 runs (60 atoms, 72 k-points, spin-polarised): from 46 s (bands at 1 k-point) to 5.5 min (bands at 160 k-points) on 16 vCPUs (AMD EPYC), summing to 24 min.", "BoltzTraP2, band interpolation and Boltzmann transport (60 atoms, 34 bands, 141 irreducible k-points): 8 s on 4 vCPUs (AMD EPYC).", "Together these used 6.3 vCPU-hours."]}}